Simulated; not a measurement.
{"formula": "ErPaMoO6", "space_group": "P4_2nm", "property": "refractive index and optical absorption", "method": {"name": "r²SCAN by independent particles, moved to HSE06's gap, without excitons, local fields, phonons or spin–orbit coupling", "program": "our DFT code", "known_error": "We have no test on magnets or with 4f electrons held in the core, and in our tests on 54 other crystals with direct gaps over 1.2 eV, it missed the refractive index measured below the gap by 3% on average."}, "notes": ["Spin–orbit coupling, which is left out, may change the gap and this spectrum.", "The onsets share the error of HSE06's gap. In our one test on a magnet of a 4d or 5d metal HSE06's gap was about 2 eV wider than the measured one, and in 44 magnetic insulators of 3d metals it missed by 0.7 eV on average.", "The remaining notes are on the crystal's structure and ground state.", "Few compounds of Pa have been made, so a missing competing phase is likelier than usual.", "Er is calculated as trivalent, with its 4f electrons held in the core, so their moment and levels are left out. Its PAW file is pslibrary's, regenerated with an added f projector that was set by agreement with VASP.", "The ground state's values with spin–orbit coupling are our DFT code's without it, plus the changes that VASP finds in r²SCAN, since our DFT code can't add it with our PAW files that hold 4f electrons in the core.", "r²SCAN can choose the wrong magnetic order, or give one to a crystal that really has none."], "caution": "Some of these results are doubtful; see the notes after them.", "structure": {"cell": {"a": 4.939, "c": 10.123}, "sites": [["Er", "2a", 0, 0, 0], ["Pa", "2a", 0, 0, 0.3349], ["Mo", "2a", 0, 0, 0.6675], ["O", "4c", 0.1847, 0.1847, 0.5105], ["O", "4c", 0.1908, 0.1908, 0.8246], ["O", "4c", 0.2097, 0.2097, 0.172]], "relaxed_in": "r²SCAN", "starting_structure": "a calculated one from the Alexandria database"}, "values": {"refractive_index_at_long_wavelengths": 2.23, "electronic_permittivity": 4.98, "refractive_index_at_589_nm": 2.35, "refractive_index_at_589_nm_by_polarisation": {"across c": 2.33, "along c": 2.46}, "birefringence_at_long_wavelengths": 0.162, "birefringence_at_589_nm": 0.122, "abbe_number": null, "onset_of_direct_absorption_at_1_per_μm_eV": 1.84, "onset_above_band_gap_eV": 0.04, "onset_of_direct_absorption_at_10_per_μm_eV": 1.98, "direct_absorption_at_589_nm_per_μm": 12, "efficiency_of_an_ideal_solar_cell_0.5_μm_thick_by_direct_absorption_percent": 18.9}, "ground_state": {"method": "r²SCAN", "program": "our DFT code", "energy_above_hull_meV_per_atom": 188, "magnetic_order_without_4f_moments": "ferromagnetic", "kind_of_order_is_decided_in_this_method": false}, "notes_on_the_results": {"notes": ["Every transition is moved up by 1.28 eV, which makes the least direct gap 1.84 eV, as in HSE06. The band gap in HSE06 is 1.80 eV, and without phonons nothing is absorbed between the two.", "The transition across r²SCAN's least direct gap, at R, is forbidden or nearly so: its Kane energy 2|p|²/m is under 0.01 eV. No transition at that point up to 3.0 eV higher has a mean Kane energy of 1 eV.", "The polarisations' onsets lie close together: their spread, from where one reaches 1 per μm to where all do, is 0.01 eV.", "Up to 9 eV, the mean ε₂, smoothed by 0.1 eV, has 5 peaks, of which the lowest in energy and the most prominent are 2.4 at 2.1 eV, 1.5 at 3.4 eV, 1.5 at 4.5 eV and 4.8 at 6.4 eV.", "Light of 589 nm lies above the direct gap, so the index there is the real part of a complex one, which we haven't tested and which can change fast with the wavelength. The mean index doesn't rise from 656 nm to 486, where it is 2.70 and 2.18, so it has no Abbe number.", "Sunlight (AM1.5G) offers 19.7 mA/cm² above the band gap of 1.80 eV, of which a film 500 nm thick on a mirror, with no reflection at its front, absorbs 13.8. With only the radiative loss of a perfect absorber with that gap, a film's efficiency would be 18.9%. That is as uncertain as the absorption near the edge.", "The shift exceeds the gap that it corrects, so the strength of the absorption near the edge is uncertain. Where that absorption is strong, the index is uncertain too, even at long wavelengths. In a magnet one shift for all transitions is crude, and those within an ion's own shell, which colour many such crystals, are missing. Its magnetic order, with its orbitals, has less symmetry than the given structure, and so adds to any difference between polarisations. Domains, or warmth, would average that part out. With Pa, spin–orbit coupling could lower the edge by anything from almost nothing to about 1.2 eV, and no value from this spectrum is corrected for that. If p, d or f levels of Pa form a band edge, spin–orbit coupling mixes them, which can brighten a weak or forbidden transition, though not one that parity forbids. The 4f electrons of Er are held in the core, so every transition from or to them is missing, and the real crystal can absorb light below these onsets. r²SCAN misplaces the f levels of Pa, so the transitions from or to them are unreliable.", "The order of its spins splits polarisations that the given structure makes alike, so the spread of the onsets is unsure, and the birefringence may owe something to that order.", "HSE06 can hold up moments and open a false gap in a compound of a 4d or 5d metal that is really a metal, as many ruthenates and molybdates are.", "The remaining notes are on the crystal's structure and ground state.", "The magnetic order is undecided, since an order that lay near or below parallel spins in rougher runs has no final run on this structure.", "A distortion to a lower symmetry strains the crystal by up to 0.7% and shifts atoms by up to 0.04 Å, which is averaged out in the structure that is given.", "The ground state's band edges weren't searched for again with spin–orbit coupling, so its gap with that may be too wide.", "Without a U, the gap in r²SCAN of a compound with moments on an open d shell can be several times too narrow."]}, "run_times": {"this_property": ["Our DFT code, HSE06 single point with band energies (18 atoms, 36 k-points, bands at 11 k-points, spin-polarised): 8.4 min on 16 vCPUs (Intel Xeon).", "Our DFT code, r²SCAN single point with independent-particle optics, 2 runs (18 atoms, 168 k-points, spin-polarised): 35 s (1 k-point for the optics, 68 empty bands) and 13 min (98 empty bands, k·p interpolation between the k-points) on 16 vCPUs.", "Together these used 5.9 vCPU-hours."]}}